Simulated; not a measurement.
{"formula": "CdZnTeSe", "space_group": "I2_12_12_1", "property": "relaxed structure and formation energy", "method": {"name": "r²SCAN+rVV10", "program": "dft", "known_error": "On compounds with a large volume per atom in our tests, it missed measured formation enthalpies by 0.06 eV per atom and volumes by 1.7% on average. Its competing phases and elements may have used any of our builds. Put on one zero, their energies agreed within 0.13 meV per atom in nine of ten, but about one magnetic run in fifty ended in another state."}, "notes": ["A learned potential took the relaxation's first steps, and DFT finished it. No distortion of lower symmetry was looked for, except any that an order of spins or orbitals brings, so the crystal may be unstable against one.", "The values with spin–orbit coupling rest on a further run, with no atom moved. All the others leave it out.", "The hull is built from a list of measured and predicted phases of these elements, in the same method. Most of those were relaxed by a learned potential and then loosely by DFT, which in a few left the potential's cell as it was.", "Without spin–orbit coupling, a narrow gap in r²SCAN+rVV10 of a compound of Sb, Te, Hg or Tl can be too wide as well as too narrow.", "With spin–orbit coupling a gap in r²SCAN+rVV10 is usually too narrow, so it needn't be nearer the real one than the gap without."], "values": {"formation_energy_eV_per_atom": -0.629, "energy_above_hull_meV_per_atom": 44, "cohesive_energy_eV_per_atom": 2.68, "band_gap_eV": 1.16, "gap_is_direct": true, "least_direct_gap_eV": 1.16, "density_g_per_cm3": 5.68, "volume_Å3_per_atom": 28.1, "magnetic_order": "none", "formation_energy_with_spin_orbit_eV_per_atom": -0.624, "band_gap_with_spin_orbit_eV": 0.95, "least_direct_gap_with_spin_orbit_eV": 0.95, "dimensions_of_bonding": 3, "is_polar": false, "nearest_neighbours_Å": {"Zn–Se": 2.47, "Zn–Te": 2.62, "Cd–Se": 2.68}, "neighbours": {"Cd": "2 Se at 2.68 Å and 2 Te at 2.78 Å [CdSe₂Te₂ tetrahedron, angles 107 to 117°]", "Zn": "2 Se at 2.47 Å and 2 Te at 2.62 Å [ZnSe₂Te₂ tetrahedron, angles 103 to 112°]", "Te": "2 Zn at 2.62 Å and 2 Cd at 2.78 Å", "Se": "2 Zn at 2.47 Å and 2 Cd at 2.68 Å"}, "lowest_mixture_of_other_formulas": [{"formula": "CdTe", "space_group": "F-43m", "share_of_atoms": 0.5, "formation_energy_eV_per_atom": -0.517, "structure_is_from": "the Materials Project"}, {"formula": "ZnSe", "space_group": "F-43m", "share_of_atoms": 0.5, "formation_energy_eV_per_atom": -0.828, "structure_is_from": "the Materials Project"}], "energy_above_that_mixture_meV_per_atom": 44}, "structure": {"cell": {"a": 6.113, "b": 6.133, "c": 11.994}, "sites": [["Cd", "4c", 0, 0.25, 0.1165], ["Zn", "4c", 0, 0.25, 0.6147], ["Te", "4a", 0.2758, 0, 0.25], ["Se", "4b", 0.25, 0.527, 0]], "relaxed_in": "r²SCAN+rVV10", "before_relaxation": {"source": "a calculated one from the Open Quantum Materials Database", "space_group": "I2_12_12_1", "cell": {"a": 6.184, "b": 6.192, "c": 12.193}, "sites": [["Cd", "4c", 0, 0.25, 0.1171], ["Zn", "4c", 0, 0.25, 0.6152], ["Te", "4a", 0.2752, 0, 0.25], ["Se", "4b", 0.25, 0.5262, 0]]}}, "notes_on_the_results": {"notes": ["Through its 2 Te and 2 Se, Cd shares corners with 4 Cd (Cd–Se/Te–Cd 101 to 105°) and 8 Zn. Through its 2 Te and 2 Se, Zn shares corners with 8 Cd and 4 Zn (Zn–Se/Te–Zn 113 to 117°).", "The formation energy is relative to hcp Cd, hcp Zn, trigonal Te and trigonal Se.", "Another structure of this formula, one from the Materials Project in space group R3m, lies 61 meV per atom above the crystal.", "No moments survive from a start with parallel spins.", "The band gap is direct, at Γ."]}, "run_times": {"relaxation_and_ground_state": ["The learned potential PET-MAD, first guess at the structure, which DFT may not use (8 atoms): 12 s on 4 vCPUs (AMD EPYC).", "r²SCAN+rVV10 single point, 3 runs (8 atoms): from 9 s (32 k-points) to 25 s (200 k-points) on 4 vCPUs (AMD EPYC), summing to 50 s.", "r²SCAN+rVV10 relaxation (8 atoms, 36 k-points, 7 steps): 24 s on 4 vCPUs (AMD EPYC).", "r²SCAN+rVV10 single point with band energies, 2 runs (8 atoms, 48 k-points): 10 s (bands at 4 k-points) and 26 s (bands at 76 k-points) on 4 vCPUs (AMD EPYC).", "r²SCAN+rVV10+SOC single point with band energies, 2 runs (8 atoms, 32 k-points): 12 s (bands at 8 k-points) and 20 s (with a search for the band edges over many further k-points) on 16 vCPUs (AMD EPYC).", "Together these used 17 vCPU-minutes."]}}